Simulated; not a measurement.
{"formula": "K5PaS5", "space_group": "C2/m", "property": "effective masses", "method": {"name": "r²SCAN+rVV10 without spin–orbit coupling or phonons, as the bare bands' conductivity masses, averaged over each edge's carriers at 300 K", "program": "The DFT code and BoltzTraP2 26.3.1"}, "notes": ["A carrier's mass is the harmonic mean over directions.", "The distance to the next band is the least at one k-point, among the states within 0.1 eV of the edge.", "A density-of-states mass gives the effective density of states at 300 K, and can lie under the conductivity mass where a band isn't parabolic.", "Values are capped at 50 mₑ. A heavier mass is only rough, and the interpolation's noise can make it far too light.", "In reality an actinide's 5f bands are much changed by spin–orbit coupling and by correlation, which are left out, so the figures for any edge that is made of them are only a rough guide.", "Coordinates of k are in the reciprocal axes of the conventional cell.", "The remaining notes are on the crystal's structure and ground state.", "Few compounds of Pa have been made, so a missing competing phase is likelier than usual.", "The gap in r²SCAN+rVV10 is typically 20 to 30% too narrow, by our tests.", "With spin–orbit coupling a gap in r²SCAN+rVV10 is usually too narrow, so it needn't be nearer the real one than the gap without."], "caution": "Some of these results are doubtful; see the notes after them.", "structure": {"cell": {"a": 14.383, "b": 5.861, "c": 8.523, "beta": 109.24}, "sites": [["K", "2a", 0, 0, 0], ["K", "4i", 0.3027, 0, 0.1834], ["K", "4i", 0.3243, 0, 0.6538], ["Pa", "2c", 0, 0, 0.5], ["S", "2d", 0, 0.5, 0.5], ["S", "4i", 0.133, 0, 0.3533], ["S", "4i", 0.1408, 0, 0.7934]], "relaxed_in": "r²SCAN+rVV10", "starting_structure": "a calculated one from the Alexandria database"}, "values": {"electron_mass_mₑ": "over 50", "electron_masses_by_direction_mₑ": {"along b": 28, "at 22° from c": "over 50", "at 6° from [101]": "over 50"}, "electron_density_of_states_mass_mₑ": 25, "effective_density_of_conduction_states_at_300_K_per_cm3": 3.2e+21, "conduction_bottom_at": "zone-boundary point k = (0.5, 0.5, 0)", "distance_to_the_next_conduction_band_eV": 0.06, "hole_mass_mₑ": 6.1, "hole_masses_by_direction_mₑ": {"along b": 3.2, "at 5° from the normal to the ab plane": 8.5, "at 5° from a": 17}, "hole_density_of_states_mass_mₑ": 12, "effective_density_of_valence_states_at_300_K_per_cm3": 1.1e+21, "valence_top_at": "zone-boundary point k = (1, 0, −0.5)", "distance_to_the_next_valence_band_eV": 0.0}, "ground_state": {"method": "r²SCAN+rVV10", "program": "dft", "energy_above_hull_meV_per_atom": 40, "magnetic_order": "none"}, "notes_on_the_results": {"notes": ["Electrons, whose edge lies at the zone-boundary point k = (0.5, 0.5, 0): 27.6 mₑ along b, 630 at 22° from c and 1200 at 6° from [101], with a harmonic mean of 78. Their density-of-states mass, with all bands and valleys, is 25.1 mₑ. At the edge's own wavevector, the next band lies 0.06 eV higher. Among the states within 0.1 eV of the edge, that vertical distance is no smaller.", "The valence band comes within 0.02 eV of its top at the zone-boundary point k = (0.5, 0.5, 0) too."], "on_the_method": {"known_error": "We have no test on bands as narrow as its electrons' and holes', whose masses depend strongly on the functional, and whose real carriers often hop as small polarons."}}, "run_times": {"this_property": ["r²SCAN+rVV10 single point with band energies, 5 runs (11 atoms, 36 k-points): from 4 s (bands at 58 k-points) to 21 s (bands at 320 k-points) on 16 vCPUs, summing to 54 s.", "BoltzTraP2, band interpolation and Boltzmann transport (11 atoms, 10 bands, 485 irreducible k-points): 8 s on 4 vCPUs (AMD EPYC).", "Together these used 15 vCPU-minutes."]}}